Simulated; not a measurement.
{"formula": "CsY(SO4)2", "space_group": "P-3", "property": "electric field gradients and quadrupole couplings", "method": {"name": "r²SCAN", "program": "dft", "known_error": "In our tests on 74 crystals, 83 quadrupole couplings of various elements lay typically 10% from the measured ones, and within 25% four times in five, though small ones can be far off."}, "notes": ["The gradients are for atoms at rest. Vzz is the tensor's principal value of largest size. A coupling is the size of eQVzz/h, for the isotope's tabulated quadrupole moment Q (Stone, IAEA, INDC(NDS)-0833, 2021). A site's number counts its element's sites in the structure's order.", "The remaining notes are on the crystal's structure and ground state.", "The gap in r²SCAN is typically 20 to 30% too narrow, by our tests."], "caution": "The crystal's structure or ground state is in some doubt; see the notes after the results.", "values": {"sites": {"Cs": {"Vzz_1e21_V_per_m2": 5.26, "asymmetry": 0.0, "isotope": "133Cs", "quadrupole_coupling_size_MHz": 0.436, "highest_NQR_line_MHz": 0.093}, "Y": {"Vzz_1e21_V_per_m2": -1.49, "asymmetry": 0.0}, "S": {"Vzz_1e21_V_per_m2": -3.03, "asymmetry": 0.0, "isotope": "33S", "quadrupole_coupling_size_MHz": 5.09, "highest_NQR_line_MHz": 2.54}, "O1": {"Vzz_1e21_V_per_m2": 12.8, "asymmetry": 0.0, "Vzz_axis": "along c (towards a neighbouring S)", "isotope": "17O", "quadrupole_coupling_size_MHz": 7.92, "highest_NQR_line_MHz": 2.38}, "O2": {"Vzz_1e21_V_per_m2": 13.8, "asymmetry": 0.01, "Vzz_axis": "towards a neighbouring S", "isotope": "17O", "quadrupole_coupling_size_MHz": 8.56, "highest_NQR_line_MHz": 2.57}}}, "structure": {"cell": {"a": 5.319, "c": 8.727}, "sites": [["Cs", "1a", 0, 0, 0], ["Y", "1b", 0, 0, 0.5], ["S", "2d", "1/3", "2/3", 0.2849], ["O", "2d", "1/3", "2/3", 0.1189], ["O", "6g", 0.114, 0.3771, 0.3452]], "relaxed_in": "r²SCAN", "starting_structure": "a calculated one, made by putting other elements into a structure from the Materials Project or the Crystallography Open Database and relaxing it with the learned potential PET-OMat"}, "ground_state": {"method": "r²SCAN", "program": "dft", "energy_above_hull_meV_per_atom": 10, "magnetic_order": "none"}, "notes_on_the_results": {"notes": ["By Löwdin's projections, O1's p orbital along the axis of Vzz holds 1.44 electrons, and the two across it 1.75 each on average; O2's p orbital along the axis of Vzz holds 1.45 electrons, and the two across it 1.79 each on average. These counts move charge from anions to cations, so they compare only between sites with like neighbours, and to about 0.03 electron. In our tests such counts followed large changes of a gradient, but not always those of about 10%.", "The remaining notes are on the crystal's structure and ground state.", "The crystal lies 10 meV per atom above another structure of this formula, one built by analogy with a form of RbLuS₂O₈, in space group P2/c."]}, "run_times": {"this_property": ["r²SCAN single point with electric field gradients (12 atoms, 192 k-points): 15 s on 4 vCPUs (Intel Xeon).", "r²SCAN single point (12 atoms, 192 k-points): 20 s on 4 vCPUs (Intel Xeon).", "Together these used 2.3 vCPU-minutes."]}}